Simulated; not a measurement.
{"formula": "Rb(H2SO4)(HSO4)", "space_group": "P2_1/c", "property": "band gap", "method": {"name": "HSE06, without phonons or spin–orbit coupling, but for the values that name the coupling", "program": "dft"}, "notes": ["HSE06's band edges were sought on its k-mesh, at points where the ground state's bands lie at or near their edges, and where its own levels pointed to a narrower gap. So a place that symmetry doesn't fix is usually taken from those bands, and is only rough.", "Coordinates of k are in the reciprocal axes of the conventional cell."], "values": {"band_gap_eV": 7.73, "gap_type": "indirect, but nearly direct", "valence_top_at": "near k = (0.05, 0, 0.32)", "conduction_bottom_at": "Γ", "least_direct_gap_eV": 7.75, "least_direct_gap_at": "Γ", "band_gap_with_spin_orbit_eV": 7.73}, "structure": {"cell": {"a": 7.361, "b": 12.419, "c": 7.914, "beta": 93.5}, "sites": [["Rb", "4e", 0.218, 0.0609, 0.1634], ["H", "4e", 0.1055, 0.7455, 0.6003], ["H", "4e", 0.33, 0.544, 0.113], ["H", "4e", 0.4747, 0.6549, 0.7574], ["S", "4e", 0.2466, 0.1124, 0.6792], ["S", "4e", 0.2526, 0.6984, 0.3222], ["O", "4e", 0.1056, 0.0734, 0.7804], ["O", "4e", 0.0861, 0.699, 0.1894], ["O", "4e", 0.178, 0.6526, 0.4728], ["O", "4e", 0.218, 0.2085, 0.5819], ["O", "4e", 0.2975, 0.0244, 0.5492], ["O", "4e", 0.3129, 0.69, 0.8477], ["O", "4e", 0.3942, 0.6316, 0.2538], ["O", "4e", 0.418, 0.122, 0.8023]], "relaxed_in": "r²SCAN", "starting_structure": "a calculated one from the Materials Project"}, "ground_state": {"method": "r²SCAN", "program": "dft", "energy_above_hull_meV_per_atom": 0, "band_gap_eV": 6.58, "magnetic_order": "none"}, "notes_on_the_results": {"notes": ["At their nearest, the two edges' k-points lie 0.26 Å⁻¹ apart.", "Spin–orbit coupling doesn't change the gap in r²SCAN on this structure, and so is taken not to change HSE06's."], "on_the_method": {"known_error": "In our tests on 19 crystals other than halides to which it gave over 6 eV, HSE06 missed the measured gap, mostly an edge of absorption, by 0.65 eV on average, and was usually too narrow."}}, "run_times": {"this_property": ["HSE06 single point with band energies (56 atoms, 8 k-points, bands at 5 k-points): 24 s on 32 vCPUs (AMD EPYC).", "r²SCAN+SOC single point with band energies (56 atoms, 16 k-points, with a search for the band edges over many further k-points): 47 s on 16 vCPUs (AMD EPYC).", "Together these used 25 vCPU-minutes.", "Of these, the runs added for a study of the band edges with spin–orbit coupling (methods run: r²SCAN+SOC) used 13 vCPU-minutes.", "A calculation may also rest on runs that weren't added for it."]}}